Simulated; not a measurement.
{"formula": "C14H10Br2N2", "space_group": "P2_1/c", "property": "relaxed structure and formation energy", "method": {"name": "r²SCAN+rVV10", "program": "dft", "known_error": "On molecular and organic crystals with hydrogen in our tests, none with a Hubbard U, it put 14 formation energies 0.1 eV per atom below their measured enthalpies, and made volumes 5% too small, on average. Its competing phases and elements may have used any of our builds. Put on one zero, their energies agreed within 0.13 meV per atom in nine of ten, but about one magnetic run in fifty ended in another state."}, "notes": ["The hull is built from a list of measured and predicted phases of these elements, in the same method. Most of those were relaxed by a learned potential and then loosely by DFT, which in a few left the potential's cell as it was.", "The formation energy leaves out zero-point energy, which matters with so much hydrogen.", "The cohesive energy is relative to free atoms, and not to free molecules.", "An organic compound can lie far above the hull and still keep, since its bonds change only over high barriers.", "The groups are judged by their atoms' distances, and leave out bonds to metals.", "A label such as C1 counts that element's sites, in the structure's order.", "The formation energy is relative to graphite, H₂ molecules, N₂ molecules and solid Br₂.", "Our list of phases has no other structure of this formula, so none was compared.", "In a crystal of molecules, the gap in r²SCAN+rVV10 was typically 35 to 45% narrower than by G₀W₀ in our tests."], "structure": {"cell": {"a": 6.81, "b": 3.885, "c": 23.131, "beta": 90.05}, "sites": [["C", "4e", -0.0119, 0.0864, 0.3228], ["C", "4e", 0.0496, 0.2318, 0.4387], ["C", "4e", 0.1264, 0.6783, 0.5868], ["C", "4e", 0.1575, 0.7523, 0.645], ["C", "4e", 0.1648, 0.0013, 0.349], ["C", "4e", 0.2004, 0.069, 0.4076], ["C", "4e", 0.3804, 0.529, 0.9368], ["H", "4e", 0.0359, 0.5283, 0.2224], ["H", "4e", 0.0768, 0.2198, 0.9841], ["H", "4e", 0.2389, 0.551, 0.5614], ["H", "4e", 0.2949, 0.6847, 0.6658], ["H", "4e", 0.4879, 0.6856, 0.9138], ["N", "4e", 0.4125, 0.0638, 0.4895], ["Br", "4e", 0.3613, 0.7029, 0.8013]], "relaxed_in": "r²SCAN+rVV10", "before_relaxation": {"source": "a measured one from the Crystallography Open Database", "space_group": "P2_1/c", "cell": {"a": 6.872, "b": 4.042, "c": 23.602, "beta": 91.06}, "sites": [["C", "4e", 0.0004, 0.1267, 0.3228], ["C", "4e", 0.0566, 0.2371, 0.437], ["C", "4e", 0.1158, 0.6618, 0.5895], ["C", "4e", 0.1421, 0.7214, 0.6474], ["C", "4e", 0.1727, 0.0344, 0.3493], ["C", "4e", 0.2045, 0.0881, 0.4078], ["C", "4e", 0.3811, 0.5142, 0.9377], ["H", "4e", 0.0185, 0.585, 0.2157], ["H", "4e", 0.0725, 0.2287, 0.9758], ["H", "4e", 0.212, 0.5562, 0.569], ["H", "4e", 0.2571, 0.6573, 0.6657], ["H", "4e", 0.4738, 0.6384, 0.9189], ["N", "4e", 0.4101, 0.0646, 0.4893], ["Br", "4e", 0.3669, 0.6662, 0.8045]]}}, "values": {"formation_energy_eV_per_atom": 0.079, "energy_above_hull_meV_per_atom": 359, "cohesive_energy_eV_per_atom": 5.06, "band_gap_eV": 2.29, "gap_is_direct": false, "least_direct_gap_eV": 2.37, "density_g_per_cm3": 1.99, "volume_Å3_per_atom": 10.93, "magnetic_order": "none", "covalent_groups_of_non_metals_per_formula_unit": {"C14H10Br2N2": 1}, "dimensions_of_bonding": 0, "is_polar": false, "nearest_neighbours_Å": {"C–H": 1.08, "C–N": 1.29, "C–C": 1.38, "C–Br": 1.91}, "neighbours": {"C1, C2, C3 and C4": "1 H at 1.08 Å and 2 C at 1.38 to 1.41 Å (C–C–C 120 to 122°)", "C5": "2 C at 1.39 and 1.40 Å (122° apart) and 1 Br at 1.91 Å", "C6": "3 C (1 at 1.40, 1 at 1.41 and 1 at 1.45 Å)", "C7": "1 H at 1.09 Å, 1 N at 1.29 Å and 1 C at 1.45 Å (N–C–C 121°)", "H1, H2, H3, H4 and H5": "1 C at 1.08 to 1.09 Å", "N": "1 C at 1.29 Å and 1 N at 1.38 Å (C–N–N 112°)", "Br": "1 C at 1.91 Å"}, "lowest_mixture_of_other_formulas": [{"formula": "C", "share_of_atoms": 0.482}, {"formula": "NH4Br", "space_group": "P-43m", "share_of_atoms": 0.429, "formation_energy_eV_per_atom": -0.6, "structure_is_from": "the Materials Project"}, {"formula": "CH4", "space_group": "I-43m", "share_of_atoms": 0.089, "formation_energy_eV_per_atom": -0.258, "structure_is_from": "the Materials Project"}], "energy_above_that_mixture_meV_per_atom": 359}, "measured": ["Measured at 298 K: a = 6.872 Å, b = 4.042 Å, c = 23.602 Å and β = 91.06° (Acta Crystallographica E, 2007; COD 2216420). The relaxed volume is 6.6% smaller. In the measured cell, the relaxed fractional coordinates put every atom but H within 0.19 Å of its measured place, and every H within 0.31 Å. A measured place of H is often rough, above all where it was found with X-rays, which hardly see H and put it too near the atom that it is bonded to."], "notes_on_the_results": {"notes": ["DFT reaches this structure both by itself and after a learned potential has taken the relaxation's first steps. No distortion of lower symmetry was looked for, except any that an order of spins or orbitals brings, so the crystal may be unstable against one.", "Its volume ends 7% smaller than in the measured structure from which it began. The calculation leaves out thermal and zero-point expansion.", "The strongest bonds, judged by their lengths, form separate C₁₄H₁₀N₂Br₂ groups, and the shortest contact between those is H–H at 2.13 Å. Between atoms other than H it is C–N at 3.33 Å.", "No moments survive from a start with parallel spins.", "The band gap is indirect, from Γ to the zone-boundary point k = (0.5, 0.5, 0). The least direct gap lies at the zone-boundary point k = (0.5, 0.5, 0). Here k is in the reciprocal axes of the conventional cell."]}, "run_times": {"relaxation_and_ground_state": ["The learned potential PET-MAD, first guess at the structure, which DFT may not use (56 atoms): 33 s on 4 vCPUs (AMD EPYC).", "r²SCAN+rVV10 single point, 2 runs (56 atoms, 18 k-points, spin-polarised): 12 to 13 s each on 16 vCPUs (AMD EPYC).", "r²SCAN+rVV10 relaxation, 5 runs (56 atoms): from 8 s (18 k-points, 2 steps) to 24 s (18 k-points, 13 steps) on 16 vCPUs (AMD EPYC), summing to 85 s.", "r²SCAN+rVV10 single point with band energies, 3 runs (56 atoms, 18 k-points): from 7 s (bands at 10 k-points) to 17 s (bands at 60 k-points) on 16 vCPUs (AMD EPYC), summing to 35 s.", "Together these used 41 vCPU-minutes."]}}